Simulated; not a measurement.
{"formula": "ZnBr2", "space_group": "I4_1/acd", "property": "relaxed structure and ground state", "method": {"name": "PBEsol", "program": "dft", "in_general": "The crystal is relaxed with density functional theory in a plane-wave PAW code, using PBEsol, a GGA functional, with spin. DFT starts from a learned potential's guess (PET-MAD or PET-OMat) where that lies near the starting structure, and from the starting structure too where the guess goes far. A few collinear magnetic orders are tried wherever a moment survives, and the relaxation keeps the starting symmetry unless such an order lowers it. All this is at 0 K, for perfectly ordered crystals, without zero-point energy, spin–orbit coupling, a Hubbard U or long-range dispersion forces."}, "values": {"volume_Å3_per_atom": 31.07, "density_g_per_cm3": 4.01, "formation_energy_eV_per_atom": -0.86, "band_gap_eV": 3.35, "least_direct_gap_eV": 3.35, "magnetic_order": "none"}, "structure": {"origin_choice": 2, "cell": {"a": 11.851, "c": 21.235}, "sites": [["Zn", "32g", 0.1004, 0.1247, 0.3117], ["Br", "16d", 0, 0.25, 0.0077], ["Br", "16e", 0.2172, 0, 0.25], ["Br", "32g", 0.0244, 0.0133, 0.8753]], "relaxed_in": "PBEsol", "starting_structure": "a measured one from the Crystallography Open Database", "before_relaxation": {"space_group": "I4_1/acd", "origin_choice": 2, "cell": {"a": 11.389, "c": 21.773}, "sites": [["Zn", "32g", 0.1112, 0.1243, 0.3123], ["Br", "16d", 0, 0.25, 0.0043], ["Br", "16e", 0.2366, 0, 0.25], ["Br", "32g", 0.0135, 0.0028, 0.8754]]}}, "measured": ["Measured at an unlisted temperature: a = 11.389 Å and c = 21.773 Å (Zeitschrift für Kristallographie 166, 189, 1984; COD 8104393). The relaxed volume is 5.6% larger. In the measured cell, the relaxed fractional coordinates put every atom within 0.23 Å of its measured place."], "notes_on_the_results": {"notes": ["Relaxed ZnBr₂: space group I4_1/acd, 48 atoms in the primitive cell, 31.07 Å³ per atom, 4.01 g/cm³", "Neighbours: Zn has 4 Br (1 at 2.40 and 3 at 2.41 Å) [ZnBr₄ tetrahedron, angles 103 to 112°]. Br1 has 2 Zn at 2.41 Å (104° apart). Br2 has 2 Zn at 2.41 Å (110° apart). Br3 has 2 Zn at 2.40 and 2.41 Å (104° apart). The shortest Zn–Zn distance is 3.80 Å.", "DFT ends in this structure both from the starting structure and from a learned potential's guess.", "Formation energy: −0.860 eV per atom, from hcp Zn (space group P6_3/mmc) and solid Br₂ (space group Cmce).", "Magnetism: no moments survive from a start with parallel spins.", "Band gap (PBEsol): 3.35 eV, direct, at Γ."]}, "run_times": {"this_calculation": ["The learned potential PET-MAD, first guess at the structure, which DFT may not use (48 atoms): 23 s on 4 vCPUs (AMD EPYC).", "PBEsol single point, 2 runs (48 atoms, 2×2×2 k-mesh, spin-polarised): 95 s to 1.7 min each on 4 vCPUs (Intel Xeon).", "PBEsol single point (48 atoms, 32 k-points): 21 s on 16 vCPUs (Intel Xeon).", "PBEsol relaxation, 2 runs (48 atoms, 5 steps): 17 s (9 k-points) and 19 s (2×2×2 k-mesh) on 16 vCPUs (Intel Xeon).", "PBEsol single point with band energies (48 atoms, 2×2×2 k-mesh, bands at 20 k-points): 40 s on 16 vCPUs (Intel Xeon).", "PBEsol single point with band energies (48 atoms, 2×2×2 k-mesh, bands at 3 k-points): 32 s on 4 vCPUs (Intel Xeon).", "Together these used 43 vCPU-minutes."]}}